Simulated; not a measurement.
{"material": "amorphous SiO₂/largely crystalline HfO₂ with an oxide layer of 50% Ba and 50% Pa", "family": "dipole layers between amorphous silica and largely crystalline hafnia", "design": {"dopant": "Ba", "codopant": "Pa", "share": 50}, "added_cations_1e14_per_cm2": {"Ba": 3.63, "Pa": 3.63}, "method": "Learned potentials made this structure. NEP89 quenched the two films, and PET-MAD relaxed them, and then, with every mass set to 25 u, melted the middle of the stack at 5000 K, held it at 3200 K for 4.5 ps, cooled it to 1400 K in 9 ps and then to 100 K, and relaxed it. r²SCAN at 500 eV (PAW, Γ point, dipole correction) then relaxed it for up to 12 steps, towards 0.12 eV/Å. Atoms tagged 0 stayed where the potentials put them, and those tagged 2 moved as one body. The undoped stacks' and crystalline oxides' values were calculated beforehand in the DFT code, with the same PAW files. A threshold shift is the vacuum step of a blank, which is the same stack with a layer of HfO₂, less this stack's.", "check_against_measurements": "This method missed its check: for six elements, differences between mean shifts were 0.32 V off, where 0.25 was allowed and predicting no change gives 0.44. That supports a large change's direction, and not its size. The other quantities are unchecked. No measured shift was compared for Ba. No measured shift was compared for Pa.", "limits": "There is no silicon channel, gate metal or fixed charge, and the layer was put at the interface by hand. The potentials have no explicit long-range electrostatics. PET-MAD's energies favour large dipoles more than r²SCAN's do, so it probably exaggerates differences between layers. The slab's free faces can set its gap. The melt's height is fixed by an assumed volume for each oxide, which the added thickness mostly repeats.", "note": "This is one small glass. Its step scatters from glass to glass by 0.6 to 1.2 V, depending on the layer, so only the mean of many is a prediction. A state's shares are as the DFT code divides it among the atoms, and another division would give other shares.", "zero_of_the_shifts": "The blank only adds HfO₂ to HfO₂, which should shift nothing, yet its vacuum step lies 0.26 ± 0.05 V from that of the stack with no layer, for an unknown cause. So the zero of these shifts is unsure by about that much, and those from the blank were mostly more negative than the measured ones.", "threshold_shift_of_all_cells_V": {"mean": -0.665, "standard_error": 0.073, "cells": 128, "mean_from_the_stack_with_no_layer": -0.401}, "r2SCAN": {"vacuum_step_hafnia_less_silica_eV": -2.103, "slab_gap_eV": 2.787, "highest_filled_state_shares": {"O": 0.91, "Si": 0.04, "Hf": 0.0, "Pa": 0.04, "Ba": 0.01}, "lowest_empty_state_shares": {"O": 0.11, "Si": 0.0, "Hf": 0.01, "Pa": 0.88, "Ba": 0.01}, "threshold_shift_V": 0.511, "largest_force_left_eV_per_angstrom": 0.346, "dopants": {"Ba": {"effective_coordination_number": 5.36, "oxygen_bond_angstrom": 2.711, "share_of_its_oxygens_on_Si": 0.53, "share_of_its_oxygens_on_Hf": 0.24}, "Pa": {"effective_coordination_number": 4.67, "oxygen_bond_angstrom": 2.137, "share_of_its_oxygens_on_Si": 0.18, "share_of_its_oxygens_on_Hf": 0.53}}, "Si_O_Si_bridges": 43, "oxygens_on_one_Si": 10, "O_O_bonds": 0}, "structure_from_the_learned_potentials": {"cell_angstrom": [10.5, 10.5, 30.0], "elements": "O O O Si O Si O Si O O O Si Si O Si O Si O O Si O O O Si Si O O O Si Si O Si O Si O Si O Si O Si O O Si O Si O O O O Si O O O O O O O O O O Si O Si O Si O O O O O Si O O O O O Hf O Hf Hf Hf Hf O O O O Hf O O Hf O O Hf O O Hf O O Hf O O O Hf O O O O Hf O Hf Hf O O O Hf O Hf O Hf O Hf O O Hf O O O O O O O O O O Hf Hf O Hf O Hf O O Hf O O O O O O O Pa Ba Ba O Ba Pa O O O O O Pa O Ba O Pa", "tags": "0001011001011100000101101101110001101010100110110100101011000011010100011111211122112121222222122211211121212212221112121112222121121121221221121111111111111111111111", "positions_angstrom": [[5.747, 2.725, 7.753], [1.735, 3.892, 5.785], [0.318, 4.396, 7.931], [6.18, 3.153, 9.234], [6.294, 5.914, 7.614], [3.47, 3.819, 10.69], [2.086, 4.012, 9.841], [0.259, 4.372, 6.304], [9.318, 0.576, 5.523], [5.174, 7.267, 15.492], [5.131, 6.697, 5.518], [10.244, 8.536, 11.81], [0.838, 4.918, 9.367], [0.184, 1.457, 12.825], [8.843, 1.992, 6.183], [10.344, 5.91, 5.901], [7.461, 5.685, 8.716], [9.013, 8.357, 6.163], [1.593, 8.544, 7.887], [5.32, 9.353, 11.713], [6.5, 4.325, 5.562], [5.144, 8.013, 12.529], [9.437, 7.13, 11.913], [5.953, 2.95, 6.164], [1.502, 7.988, 9.376], [9.303, 9.835, 11.948], [3.918, 0.04, 8.75], [10.098, 5.02, 10.397], [8.894, 5.747, 11.24], [4.163, 8.949, 9.109], [9.634, 3.344, 5.693], [9.035, 6.769, 6.365], [1.346, 0.962, 8.556], [4.084, 1.552, 12.425], [8.266, 1.759, 12.146], [6.416, 5.857, 5.984], [0.329, 8.582, 10.267], [2.049, 9.017, 6.404], [6.559, 1.86, 10.117], [10.226, 0.905, 8.586], [7.623, 6.264, 10.237], [4.352, 7.884, 7.856], [3.193, 3.701, 6.513], [1.46, 6.401, 9.264], [0.226, 8.007, 16.975], [0.735, 9.336, 5.547], [2.932, 8.388, 10.05], [7.012, 2.465, 18.813], [9.304, 1.963, 7.752], [6.788, 1.373, 11.651], [8.743, 6.346, 7.938], [9.842, 10.011, 7.86], [3.567, 4.852, 11.888], [4.4, 3.028, 5.6], [5.404, 8.969, 10.106], [3.531, 5.275, 6.994], [4.922, 3.976, 9.868], [3.427, 2.246, 11.124], [7.236, 1.981, 5.848], [2.794, 10.474, 6.512], [9.833, 9.723, 6.259], [7.792, 6.409, 5.41], [9.648, 0.919, 11.754], [2.286, 2.764, 20.963], [3.943, 6.858, 6.62], [9.858, 1.106, 10.143], [7.516, 4.09, 9.032], [0.904, 8.613, 12.902], [2.828, 7.73, 5.807], [3.059, 2.506, 7.635], [2.815, 0.906, 7.865], [6.639, 10.285, 11.862], [0.502, 3.261, 19.177], [3.974, 10.417, 18.95], [9.453, 5.651, 19.735], [9.127, 7.945, 20.963], [0.401, 5.574, 24.16], [5.438, 5.72, 17.578], [8.879, 3.718, 18.944], [0.479, 1.572, 20.421], [2.152, 8.239, 23.055], [7.4, 5.575, 24.16], [5.649, 7.689, 20.788], [3.372, 5.255, 14.932], [7.401, 6.827, 22.576], [2.176, 0.287, 20.79], [9.15, 8.238, 23.058], [9.272, 0.414, 20.174], [7.398, 4.103, 22.772], [5.647, 2.988, 23.062], [0.399, 9.354, 22.772], [9.149, 4.427, 24.587], [7.402, 0.323, 24.166], [7.398, 1.577, 22.584], [7.32, 10.432, 18.662], [0.4, 0.322, 24.166], [5.655, 9.676, 24.588], [2.15, 4.425, 24.59], [2.384, 4.01, 19.299], [5.639, 2.61, 20.973], [7.403, 9.356, 22.769], [2.66, 4.837, 17.465], [7.576, 6.646, 20.411], [3.346, 1.948, 13.777], [5.645, 1.619, 24.538], [10.084, 9.488, 16.657], [2.148, 6.867, 24.528], [0.296, 6.95, 20.379], [5.65, 6.87, 24.53], [3.899, 5.575, 24.158], [5.634, 3.984, 18.663], [3.897, 4.102, 22.77], [9.148, 9.674, 24.59], [9.152, 1.617, 24.538], [2.221, 9.503, 19.276], [7.202, 7.601, 18.679], [5.728, 9.134, 19.055], [2.148, 1.615, 24.541], [9.32, 0.229, 18.085], [5.648, 4.429, 24.584], [4.032, 1.36, 20.504], [5.166, 3.237, 16.585], [7.898, 4.612, 17.439], [2.148, 2.985, 23.065], [0.4, 6.826, 22.575], [3.9, 6.828, 22.575], [2.153, 9.673, 24.585], [0.652, 8.049, 18.639], [9.152, 6.868, 24.532], [7.497, 5.587, 14.937], [2.125, 8.133, 20.885], [0.4, 1.575, 22.583], [1.897, 5.681, 20.303], [3.934, 2.642, 18.873], [9.148, 2.987, 23.064], [3.756, 6.745, 20.484], [3.897, 1.576, 22.583], [5.653, 8.239, 23.056], [9.289, 2.078, 17.674], [3.902, 0.322, 24.166], [3.905, 9.355, 22.772], [9.026, 2.793, 20.863], [7.329, 1.285, 20.458], [0.4, 4.102, 22.773], [3.757, 7.86, 18.787], [5.585, 9.386, 17.076], [7.187, 1.229, 15.602], [3.601, 1.087, 16.296], [5.649, 2.107, 12.566], [9.561, 6.935, 16.721], [5.68, 1.005, 16.755], [1.399, 0.089, 14.549], [9.064, 3.214, 14.389], [8.327, 4.77, 12.348], [5.956, 5.584, 12.841], [3.104, 3.161, 15.691], [1.682, 7.815, 16.244], [4.272, 4.971, 19.878], [4.104, 10.426, 12.155], [1.2, 2.851, 15.469], [0.832, 0.371, 18.691], [7.358, 6.511, 16.615], [5.732, 0.031, 20.663], [2.782, 7.019, 12.83], [7.048, 4.832, 19.913], [3.684, 6.607, 16.571]]}, "structure_after_r2SCAN": {"cell_angstrom": [10.5, 10.5, 30.0], "elements": "O O O Si O Si O Si O O O Si Si O Si O Si O O Si O O O Si Si O O O Si Si O Si O Si O Si O Si O Si O O Si O Si O O O O Si O O O O O O O O O O Si O Si O Si O O O O O Si O O O O O Hf O Hf Hf Hf Hf O O O O Hf O O Hf O O Hf O O Hf O O Hf O O O Hf O O O O Hf O Hf Hf O O O Hf O Hf O Hf O Hf O O Hf O O O O O O O O O O Hf Hf O Hf O Hf O O Hf O O O O O O O Pa Ba Ba O Ba Pa O O O O O Pa O Ba O Pa", "tags": "0001011001011100000101101101110001101010100110110100101011000011010100011111211122112121222222122211211121212212221112121112222121121121221221121111111111111111111111", "positions_angstrom": [[5.747, 2.725, 7.753], [1.735, 3.892, 5.785], [0.318, 4.396, 7.931], [6.197, 3.147, 9.227], [6.294, 5.914, 7.614], [3.513, 3.84, 10.635], [2.106, 4.0, 9.829], [0.259, 4.372, 6.304], [9.318, 0.576, 5.523], [5.726, 6.947, 15.379], [5.131, 6.697, 5.518], [10.216, 8.451, 11.782], [0.884, 4.927, 9.336], [0.206, 1.393, 12.794], [8.843, 1.992, 6.183], [10.344, 5.91, 5.901], [7.461, 5.685, 8.716], [9.013, 8.357, 6.163], [1.593, 8.544, 7.887], [5.23, 9.344, 11.738], [6.5, 4.325, 5.562], [4.996, 8.051, 12.62], [9.392, 7.059, 11.987], [5.953, 2.95, 6.164], [1.5, 7.954, 9.359], [9.289, 9.763, 11.925], [3.918, 0.04, 8.75], [10.168, 5.082, 10.384], [8.903, 5.7, 11.213], [4.14, 8.946, 9.109], [9.634, 3.344, 5.693], [9.035, 6.769, 6.365], [1.346, 0.962, 8.556], [4.095, 1.594, 12.356], [8.265, 1.665, 12.175], [6.416, 5.857, 5.984], [0.253, 8.429, 10.227], [2.049, 9.017, 6.404], [6.567, 1.848, 10.121], [10.226, 0.905, 8.586], [7.635, 6.272, 10.232], [4.352, 7.884, 7.856], [3.193, 3.701, 6.513], [1.569, 6.372, 9.19], [0.598, 7.859, 16.709], [0.735, 9.336, 5.547], [2.894, 8.42, 10.054], [7.356, 2.304, 18.604], [9.304, 1.963, 7.752], [6.79, 1.329, 11.641], [8.743, 6.346, 7.938], [9.842, 10.011, 7.86], [3.628, 4.853, 11.845], [4.4, 3.028, 5.6], [5.354, 8.938, 10.148], [3.531, 5.275, 6.994], [4.953, 4.004, 9.826], [3.492, 2.256, 11.027], [7.236, 1.981, 5.848], [2.794, 10.474, 6.512], [9.833, 9.723, 6.259], [7.792, 6.409, 5.41], [9.646, 0.847, 11.746], [2.551, 2.563, 20.748], [3.943, 6.858, 6.62], [9.85, 1.072, 10.146], [7.516, 4.09, 9.032], [0.927, 8.55, 12.816], [2.828, 7.73, 5.807], [3.059, 2.506, 7.635], [2.815, 0.906, 7.865], [6.576, 10.251, 11.899], [0.754, 3.144, 19.059], [4.225, 10.23, 18.716], [9.727, 5.495, 19.565], [9.382, 7.782, 20.744], [0.642, 5.365, 23.935], [5.794, 5.435, 17.418], [9.167, 3.578, 18.736], [0.674, 1.369, 20.156], [2.393, 8.029, 22.831], [7.64, 5.366, 23.935], [5.904, 7.493, 20.6], [3.822, 5.078, 14.874], [7.642, 6.618, 22.352], [2.4, 0.1, 20.563], [9.391, 8.029, 22.834], [9.474, 0.217, 19.825], [7.639, 3.894, 22.548], [5.888, 2.778, 22.838], [0.64, 9.144, 22.548], [9.389, 4.218, 24.363], [7.642, 0.113, 23.941], [7.639, 1.367, 22.36], [7.477, 10.272, 18.446], [0.641, 0.112, 23.942], [5.896, 9.466, 24.363], [2.391, 4.216, 24.365], [2.621, 3.848, 19.143], [5.858, 2.455, 20.684], [7.644, 9.147, 22.544], [3.071, 4.685, 17.32], [7.859, 6.46, 20.197], [3.309, 2.057, 13.662], [5.886, 1.41, 24.314], [10.516, 9.361, 16.424], [2.389, 6.658, 24.303], [0.561, 6.809, 20.154], [5.891, 6.661, 24.305], [4.14, 5.365, 23.934], [5.862, 3.714, 18.562], [4.137, 3.892, 22.545], [9.389, 9.464, 24.366], [9.392, 1.408, 24.314], [2.452, 9.35, 19.039], [7.469, 7.43, 18.496], [5.97, 8.901, 18.91], [2.388, 1.406, 24.316], [9.486, 0.138, 17.675], [5.888, 4.22, 24.36], [4.252, 1.157, 20.271], [5.609, 2.867, 16.491], [8.48, 4.49, 17.129], [2.389, 2.775, 22.84], [0.64, 6.617, 22.35], [4.141, 6.618, 22.35], [2.393, 9.463, 24.361], [0.977, 7.834, 18.378], [9.393, 6.659, 24.307], [7.836, 5.344, 14.75], [2.38, 7.969, 20.662], [0.641, 1.365, 22.358], [2.142, 5.521, 20.12], [4.103, 2.438, 18.624], [9.389, 2.778, 22.839], [3.993, 6.546, 20.283], [4.138, 1.366, 22.358], [5.894, 8.029, 22.831], [9.687, 2.001, 17.508], [4.143, 0.113, 23.941], [4.145, 9.145, 22.547], [9.28, 2.551, 20.674], [7.598, 1.084, 20.224], [0.641, 3.892, 22.548], [4.058, 7.637, 18.581], [5.799, 9.093, 16.911], [8.057, 0.594, 15.928], [4.213, 0.78, 15.847], [5.67, 2.086, 12.57], [9.915, 6.822, 16.418], [6.132, 0.635, 16.549], [1.606, -0.002, 14.36], [9.255, 3.131, 14.402], [8.333, 4.631, 12.219], [6.033, 5.623, 12.837], [3.504, 2.945, 15.687], [2.065, 7.623, 15.994], [4.522, 4.769, 19.743], [4.045, 10.467, 12.153], [1.632, 2.54, 15.75], [1.056, 0.183, 18.46], [7.71, 6.306, 16.403], [5.961, -0.158, 20.486], [2.692, 6.849, 12.898], [7.353, 4.651, 19.643], [4.099, 6.444, 16.443]]}, "run_times": ["melt and quench of 2 cells with the learned potential PET-MAD, 64 runs (166 atoms): 2,533 to 7,048 s each on 4 vCPUs (AMD EPYC, Intel Xeon).", "r²SCAN relaxation, 128 runs (166 atoms): 292 to 1,799 s each on 16 vCPUs (AMD EPYC, Intel Xeon).", "HSE06 single point, 4 runs (166 atoms): 450 to 884 s each on 16 vCPUs (AMD EPYC, Intel Xeon)."]}